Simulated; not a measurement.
{"formula": "Cu2CdGeTe2Se2", "space_group": "C2", "property": "point defect", "of": {"defect": "Ge vacancy"}, "method": {"name": "HSE06 supercell at one k-point, with the atoms held where r²SCAN+rVV10 left them after a search in PBEsol, and corrected for its size", "program": "VASP 6.6.1, with our DFT code for the band gap and the permittivities, and pydefect 0.10.1 for the correction"}, "notes": ["The remaining notes are on the crystal's structure and ground state.", "The ground state's two gaps alone don't show whether spin–orbit coupling has inverted the bands.", "r²SCAN+rVV10 puts Cu's and Ag's filled d levels too high, so such a compound's gap is typically 0.6 to 1.1 eV too narrow, and can close."], "caution": "Some of these results are doubtful; see the notes after them.", "values": {"host_band_gap_eV": 0.79, "stable_charges": null, "transition_levels": [{"charges": "+2/0", "above_valence_band_eV": null, "below_conduction_band_eV": null}, {"charges": "0/-1", "above_valence_band_eV": null, "below_conduction_band_eV": null}, {"charges": "-1/-2", "above_valence_band_eV": null, "below_conduction_band_eV": null}]}, "structure": {"cell": {"a": 12.835, "b": 5.953, "c": 5.943, "beta": 116.65}, "sites": [["Cu", "4c", 0.2498, 0, 0.2764], ["Cd", "2a", 0, 0.4912, 0], ["Ge", "2b", 0, 0.0285, 0.5], ["Te", "4c", 0.1401, 0.7749, 0.8708], ["Se", "4c", 0.1336, 0.2421, 0.3976]], "relaxed_in": "r²SCAN+rVV10", "starting_structure": "a calculated one from the Open Quantum Materials Database"}, "ground_state": {"method": "r²SCAN+rVV10", "program": "our DFT code", "energy_above_hull_meV_per_atom": 21, "magnetic_order": "none"}, "notes_on_the_results": {"notes": ["Charges from +2 to −4 were calculated, in a supercell of 48 atoms whose images lie 11.0 Å apart. There, at one mean-value k-point, away from Γ, VASP relaxed 45 defect structures with PBEsol, and then, with r²SCAN+rVV10, the best at each charge that the defect held. A relaxation stops, often at its first step in the second functional, once it is predicted to gain under 4 meV more in the first or 8 meV in the second, and that gain is counted. One that runs out of steps may have up to 50 meV left. The size correction (after Kumagai and Oba) uses a static permittivity of 12.5 to 13.6 by axis, from our DFT code's perturbation theory with r²SCAN. That functional gives this crystal a direct gap of only 0.20 eV, so the permittivity is a rough one, from a coarse k-mesh that avoids the points of high symmetry.", "VASP then ran HSE06 on seven of the defect's structures and on the perfect cell, with the atoms held. Those are the states that were stable in r²SCAN or might become so, and the hybrid hasn't tested any other charge. The valence-band top is the perfect cell's highest level, moved by r²SCAN's step from its k-point to the true top, and the gap of 0.8 eV is HSE06's by our DFT code. These values leave out spin–orbit coupling, which narrows the ground state's gap by 0.07 eV.", "A carrier is widely spread in the hybrid. In so small a cell its exchange with itself and the size correction then make its level too deep, so that isn't settled.", "As the Fermi level rises through the gap, the defect's charge seems to go from +2 to 0, then −1, then −2. (+2/0) isn't settled, and came out 0.36 eV above the valence-band top and 0.43 eV below the conduction-band bottom. It takes more than one electron at once, but there the charge +1 lies 0.01 eV higher, so near that a negative U isn't shown. (0/−1) isn't settled, and came out 0.37 eV above the valence-band top and 0.41 eV below the conduction-band bottom. (−1/−2) isn't settled, and came out 0.75 eV above the valence-band top and 0.03 eV below the conduction-band bottom.", "Counting from the valence-band top, the study from r²SCAN+rVV10's energies, in the same gap, has (+2/0) at 0.38 eV; (0/−2) at 0.60 eV; (−2/−3) at 0.71 eV. Not all of that study's levels are settled.", "At a charge of −2, with two unpaired electrons and 46% of the atoms' spin on two Se and two Te, its 2 nearest Se (at first 2.42 Å away) move about 0.1 Å inwards, and its 2 nearest Te (at first 2.61 Å away) move about 0.3 Å inwards. At a charge of −1, with three unpaired electrons and 46% of the atoms' spin on two Te and two Se, its 2 nearest Se (at first 2.42 Å away) move about 0.1 Å inwards, and its 2 nearest Te (at first 2.61 Å away) move about 0.25 Å inwards. At a charge of 0, its 2 nearest Se (at first 2.42 Å away) move by under 0.05 Å on average, and its 2 nearest Te (at first 2.61 Å away) move by 0.5 to 0.7 Å inwards, and two Te have formed a bond of 3.01 Å. At a charge of +2, one Te atom nearby moves 2.3 Å, into the empty site, and then has 2 Se at 2.64 Å and 1 Te at 2.83 Å.", "At a charge of 0, −1 and −2 a carrier has a wide orbital, which in so small a cell gains up to 0.11 eV too much by exchange with itself, so it may be bound that much less.", "At a charge of −2 or above, the vacancy's holes can bond the anions around it in many ways. So further starting structures brought those anions together, or moved one towards the empty site. The most promising new structures, if any, were also relaxed in r²SCAN+rVV10, and count where it finds them clearly lower. A still lower one isn't ruled out. That near the conduction-band bottom, and at so high a charge, (−1/−2) may not lie in the gap at all, given the error of the correction for the cell's size.", "Each charge's spin was chosen at a k-point that splits degenerate levels, and in PBEsol unless another came close there, so a higher one may be the true one. At a charge of +2 it has in effect become Te on Ge's site beside a vacancy of Te. No barrier to that change was calculated, so a plain vacancy may persist, with other levels. Only the nearest neighbours are listed, so longer bonds may be left out.", "The closed shell at a charge of −4 didn't come out stable, but may be, since in r²SCAN the size correction and the valence-band top's move to HSE06's come to over two thirds of its level's height."], "on_the_method": {"known_error": "This sort of defect wasn't checked systematically, but donors' levels deeper than 0.1 eV were 0.3 eV from measured ones on average, and anion vacancies' 0.5 eV."}}, "run_times": {"this_property": ["Our DFT code, r²SCAN single point, 2 runs (8 atoms): 12 s (48 k-points) and 20 s (200 k-points) on 4 vCPUs (AMD EPYC).", "Our DFT code, r²SCAN single point with band energies (8 atoms, 135 k-points, bands at 179 k-points): 12 s on 16 vCPUs (Intel Xeon).", "Our DFT code, r²SCAN single point with band energies (8 atoms, 135 k-points, bands at 5 k-points): 14 s on 4 vCPUs (AMD EPYC).", "Our DFT code, HSE06 single point with band energies, 2 runs (8 atoms, 75 k-points): 2.1 min (bands at 1 k-point) and 2.5 min (bands at 5 k-points) on 16 vCPUs (AMD EPYC).", "Our DFT code, HSE06 single point (8 atoms, 75 k-points): 99 s on 16 vCPUs (AMD EPYC).", "Our DFT code, r²SCAN single point with band energies (8 atoms, 5×5×5 k-mesh, bands at 4 k-points): 20 s on 4 vCPUs (AMD EPYC).", "Our DFT code, r²SCAN DFPT permittivity and Born charges with their ground state (8 atoms, 42 k-points): 3.2 min on 16 vCPUs (AMD EPYC).", "Our DFT code, r²SCAN DFPT Γ-point phonons with their ground state (8 atoms, 42 k-points): 15 min on 16 vCPUs (AMD EPYC).", "pydefect, finite-size charge corrections, 45 runs: 1 to 3 s each on 4 vCPUs, summing to 1.9 min.", "Its runs, timed or not, include those on the perfect crystal, and the semilocal search for the defect's structures."]}}